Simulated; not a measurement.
{"material": "amorphous GaTbO₃ on monolayer WSe₂", "family": "amorphous insulators on monolayer channels", "design": {"channel": "WSe2", "host": "Ga", "guest": "Tb", "share": 0.5, "nitrogen": 0}, "what": "one periodic stack of amorphous GaTbO₃ and monolayer WSe₂, with two interfaces", "formula": "Ga26Tb26W12H8O82Se24", "method": "A stack is periodic, with one perfect trigonal prismatic sheet of 12 formula units between the two faces of a film of the insulator. The film was melted and quenched alone by the learned potential PET-MAD, with every mass set to 25 u, and four hydrogens on each face, which extra anions balance (two H₂O in an oxide). Restraints kept it within 21 Å, the anions apart, and each hydrogen on an anion near its face. That potential, with D3's dispersion, laid the sheet on the film and set the stack's height. Then r²SCAN+rVV10 relaxed its atoms for up to about eight steps at Γ, and r²SCAN at one other k-point lined up the sheet and the film's middle by the potentials at their atoms. The insulator's edges are medians over 6 cells of the glass alone, which PET-MAD quenched and r²SCAN relaxed. They are from PBE0 with 1/ε∞ of exact exchange, in one snapshot of PET-MAD's zero-point and 300 K vibrations. The sheet is cut from the 2H crystal, as r²SCAN+rVV10 relaxes that. Its edges are the free sheet's in HSE06, each moved as spin–orbit coupling moves r²SCAN's. The code is our DFT code, but for the crystal, the spin–orbit shifts and the glass's ε∞, which are VASP's.", "check_against_measurements": {"summary": "This method failed its check, against 20 barriers for holes by photoemission on MoS₂ and WS₂ of one or more layers. A change of insulator was 1.31 eV off (root mean square), where 0.5 was allowed and predicting no change gives 1.28. The values were 1.0 eV off, and the worst, one each of TiO₂ and ZnO, 2.5 eV. Three changes of channel on silica were 0.95 eV off, against 0.57. Six conduction edges by internal photoemission were from 0.4 eV too low to 1.4 eV too high. These figures are from before hydrogen was tethered to the anions in the melt. The channel's gap, which the barrier for electrons subtracts, is unchecked, as are the density, the permittivity and the bonds.", "properties": {}}, "known_limit": "Where our DFT code holds a lanthanide's 4f shell in the core, it uses pslibrary's PAW files with an added f projector. That projector was set by agreement with VASP, so a repeat in VASP isn't wholly independent.", "caveats": ["The barriers rest on the dipoles of the film's faces, which the potential and the assumed amount of hydrogen set, and the standard errors leave that out. The potential feels no long-range field, and nothing keeps a film unpolarised. So a stack's barriers are for the film's middle, between faces whose own can differ by 2 eV. An insulator that is grown on a sheet may meet it quite differently, and its screening of the sheet's gap isn't included.", "A stack has a gap if r²SCAN gives it over 0.3 eV at its one k-point. The others are averaged in, and the mean is unsound if they are the majority.", "The learned potential treated Tb as Y. DFT has Tb with its 4f shell in the core, so the edges leave out any 4f levels.", "By our own rule, a cell is partly crystallised if its cations' strongest Bragg peak is over half a perfect crystal's. Glassy ones have 0.15 to 0.4 of it, and some lie between.", "The hybrid's gaps of these glasses can miss those of real films by about 2 eV either way. Silica's is 9.9 eV against a measured 8.9 (Afanas'ev and Stesmans, 2000).", "The quick quench leaves defects in some films, such as molecules of water, or silicon with under four anions."], "this_stack": {"electron_barrier_ev": 0.732, "hole_barrier_ev": 2.699, "r2scan_gap_at_one_k_point_ev": 2.285}, "mean_of_all_stacks": {"electron_barrier_ev": 1.194, "hole_barrier_ev": 2.238, "percent_with_a_gap": 100.0}, "partly_crystallised": false, "strongest_bragg_peak_of_the_cations": 0.288, "closest_pair_across_without_hydrogen": {"atoms": "Se–O", "angstrom": 2.91}, "hydrogens_on_no_anion": 0, "oxygens_with_two_or_more_hydrogens": 1, "quench_ps": 15.0, "structure_from_learned_potential": {"lattice_angstrom": [[11.424, 0.0, 0.0], [-5.712, 9.894, 0.0], [0.0, 0.0, 26.435]], "sites_fractional": [["W", 0.1489, 0.6634, 0.0596], ["Se", 0.8153, 0.3292, 0.9969], ["Se", 0.8162, 0.3318, 0.1231], ["W", 0.3164, 0.998, 0.0597], ["Se", 0.9822, 0.6635, 0.9967], ["Se", 0.9811, 0.6627, 0.1216], ["W", 0.1497, 0.1662, 0.0597], ["Se", 0.8149, 0.8308, 0.9972], ["Se", 0.8155, 0.8301, 0.1226], ["W", 0.3159, 0.4972, 0.0597], ["Se", 0.9822, 0.1645, 0.9975], ["Se", 0.9824, 0.1646, 0.1229], ["W", 0.482, 0.8298, 0.0602], ["Se", 0.149, 0.4969, 0.9968], ["Se", 0.1492, 0.4979, 0.1227], ["W", 0.4822, 0.3311, 0.0599], ["Se", 0.1491, 0.9979, 0.9969], ["Se", 0.1483, 0.9984, 0.1212], ["W", 0.648, 0.663, 0.0597], ["Se", 0.3163, 0.3312, 0.9965], ["Se", 0.316, 0.3315, 0.123], ["W", 0.8153, 0.9977, 0.0603], ["Se", 0.482, 0.664, 0.9966], ["Se", 0.482, 0.6633, 0.1229], ["W", 0.6487, 0.1649, 0.0606], ["Se", 0.316, 0.8306, 0.997], ["Se", 0.3153, 0.8301, 0.122], ["W", 0.8144, 0.4962, 0.0593], ["Se", 0.4828, 0.1645, 0.9971], ["Se", 0.4814, 0.1642, 0.1232], ["W", 0.9813, 0.8299, 0.0594], ["Se", 0.6483, 0.4968, 0.9964], ["Se", 0.6493, 0.4974, 0.1227], ["W", 0.9825, 0.331, 0.0601], ["Se", 0.6472, 0.9977, 0.9986], ["Se", 0.6486, 0.9974, 0.1233], ["O", 0.7888, 0.031, 0.9061], ["O", 0.5336, 0.7205, 0.3096], ["O", 0.7038, 0.6424, 0.6935], ["Tb", 0.6566, 0.9584, 0.653], ["Ga", 0.0508, 0.4572, 0.7099], ["Ga", 0.8892, 0.5653, 0.5626], ["O", 0.4998, 0.0507, 0.7906], ["O", 0.1579, 0.9105, 0.8314], ["O", 0.493, 0.0983, 0.4146], ["O", 0.9434, 0.6619, 0.302], ["O", 0.7444, 0.3282, 0.4347], ["O", 0.6775, 0.3712, 0.7136], ["Ga", 0.8684, 0.0088, 0.4238], ["Tb", 0.6639, 0.6951, 0.4529], ["Tb", 0.3242, 0.545, 0.4656], ["O", 0.5282, 0.6201, 0.7662], ["O", 0.7147, 0.1542, 0.7091], ["Ga", 0.7472, 0.4898, 0.4046], ["Ga", 0.444, 0.4304, 0.7979], ["O", 0.6559, 0.5395, 0.2641], ["Tb", 0.0787, 0.8963, 0.487], ["Tb", 0.8614, 0.5835, 0.6938], ["Tb", 0.173, 0.2486, 0.3505], ["O", 0.0677, 0.2391, 0.5488], ["O", 0.7691, 0.4076, 0.8458], ["Tb", 0.6576, 0.2043, 0.3553], ["Tb", 0.3245, 0.0803, 0.7827], ["Ga", 0.8536, 0.1374, 0.7387], ["O", 0.8668, 0.9091, 0.8218], ["O", 0.6889, 0.0343, 0.3164], ["O", 0.8815, 0.7086, 0.5325], ["O", 0.3391, 0.728, 0.8083], ["Tb", 0.9653, 0.3822, 0.4275], ["Tb", 0.3158, 0.0094, 0.358], ["Ga", 0.5117, 0.2789, 0.6793], ["Ga", 0.8889, 0.8203, 0.5883], ["O", 0.1744, 0.1036, 0.4628], ["O", 0.3223, 0.4409, 0.3223], ["O", 0.7544, 0.5149, 0.612], ["O", 0.2412, 0.8608, 0.7396], ["O", 0.5264, 0.2429, 0.5192], ["O", 0.5764, 0.2014, 0.6315], ["Tb", 0.3959, 0.5593, 0.6932], ["Tb", 0.9264, 0.8336, 0.3543], ["O", 0.0689, 0.0626, 0.6478], ["O", 0.3174, 0.3917, 0.748], ["O", 0.9905, 0.9744, 0.5482], ["O", 0.5139, 0.6261, 0.6179], ["Ga", 0.0212, 0.9188, 0.7993], ["O", 0.17, 0.8556, 0.4172], ["Tb", 0.5364, 0.5225, 0.3429], ["O", 0.2436, 0.5352, 0.5474], ["O", 0.8199, 0.8799, 0.2891], ["O", 0.4715, 0.4025, 0.6508], ["O", 0.8808, 0.2807, 0.3598], ["O", 0.2229, 0.6043, 0.6903], ["O", 0.5909, 0.462, 0.437], ["Tb", 0.3596, 0.4247, 0.5738], ["O", 0.9239, 0.4201, 0.6565], ["Ga", 0.7827, 0.4938, 0.2854], ["O", 0.0627, 0.612, 0.5803], ["Ga", 0.3042, 0.7952, 0.6887], ["Ga", 0.8587, 0.0568, 0.3059], ["Ga", 0.6965, 0.279, 0.5027], ["O", 0.6068, 0.8543, 0.8136], ["Tb", 0.4052, 0.0923, 0.5768], ["O", 0.4732, 0.6188, 0.4059], ["O", 0.4784, 0.0935, 0.3019], ["O", 0.3571, 0.7672, 0.482], ["O", 0.6724, 0.8703, 0.5035], ["O", 0.2157, 0.3912, 0.6405], ["O", 0.9267, 0.1529, 0.4657], ["Ga", 0.5837, 0.8692, 0.3482], ["O", 0.7946, 0.9652, 0.715], ["Ga", 0.0529, 0.6157, 0.3471], ["Ga", 0.115, 0.813, 0.2761], ["Ga", 0.1284, 0.2314, 0.4787], ["Tb", 0.6737, 0.2564, 0.7822], ["O", 0.3328, 0.2121, 0.3721], ["O", 0.9593, 0.7705, 0.6405], ["Ga", 0.5769, 0.7586, 0.5614], ["Ga", 0.6301, 0.5598, 0.6341], ["Tb", 0.4157, 0.2543, 0.4522], ["O", 0.1468, 0.3451, 0.4226], ["O", 0.0945, 0.5043, 0.3091], ["Tb", 0.3154, 0.6232, 0.3343], ["O", 0.9455, 0.7712, 0.7525], ["O", 0.9595, 0.0539, 0.3627], ["Tb", 0.8264, 0.0608, 0.5419], ["Ga", 0.7536, 0.2619, 0.6512], ["Tb", 0.1256, 0.9239, 0.6833], ["O", 0.9985, 0.5893, 0.8658], ["Tb", 0.1267, 0.7105, 0.8029], ["O", 0.4305, 0.5148, 0.8555], ["O", 0.8149, 0.3619, 0.2648], ["O", 0.6718, 0.4058, 0.3417], ["O", 0.3443, 0.1469, 0.7012], ["O", 0.678, 0.1116, 0.5105], ["O", 0.803, 0.1524, 0.6126], ["O", 0.3163, 0.3578, 0.4933], ["Ga", 0.1149, 0.1238, 0.584], ["O", 0.0203, 0.285, 0.7248], ["O", 0.1223, 0.0562, 0.7543], ["O", 0.1816, 0.5906, 0.4068], ["O", 0.7431, 0.6546, 0.3774], ["O", 0.2957, 0.1978, 0.5808], ["O", 0.4964, 0.8525, 0.5896], ["Tb", 0.1779, 0.2314, 0.7004], ["Ga", 0.4809, 0.8876, 0.778], ["O", 0.9906, 0.5428, 0.7514], ["O", 0.4229, 0.8441, 0.3803], ["Tb", 0.7436, 0.781, 0.7543], ["O", 0.6849, 0.9118, 0.4077], ["Tb", 0.5489, 0.9521, 0.4599], ["Ga", 0.7741, 0.9987, 0.84], ["O", 0.8969, 0.8665, 0.438], ["O", 0.9955, 0.2124, 0.2792], ["O", 0.8025, 0.1472, 0.8039], ["Ga", 0.2659, 0.7703, 0.4248], ["O", 0.9365, 0.5616, 0.4012], ["O", 0.7495, 0.8606, 0.5997], ["O", 0.4854, 0.2947, 0.801], ["O", 0.1476, 0.8185, 0.2106], ["O", 0.8635, 0.4044, 0.5311], ["Tb", 0.2734, 0.7539, 0.5631], ["O", 0.2595, 0.9232, 0.5299], ["O", 0.5129, 0.6079, 0.5185], ["O", 0.4783, 0.8341, 0.7095], ["Tb", 0.0563, 0.4137, 0.5893], ["Ga", 0.458, 0.666, 0.8241], ["O", 0.28, 0.8819, 0.635], ["Ga", 0.9488, 0.3413, 0.2936], ["O", 0.1227, 0.9517, 0.3129], ["O", 0.2115, 0.7668, 0.3207], ["H", 0.5026, 0.0603, 0.2726], ["H", 0.6763, 0.599, 0.2356], ["H", 0.7233, 0.8191, 0.2836], ["H", 0.1536, 0.8991, 0.1964], ["H", 0.7081, 0.4263, 0.8646], ["H", 0.001, 0.6129, 0.901], ["H", 0.8728, 0.487, 0.8557], ["H", 0.804, 0.9648, 0.9228]]}, "structure_after_r2scan": {"lattice_angstrom": [[11.424, 0.0, 0.0], [-5.712, 9.894, 0.0], [0.0, 0.0, 26.435]], "sites_fractional": [["W", 0.1293, 0.6623, 0.0601], ["Se", 0.7955, 0.3277, 0.9969], ["Se", 0.7956, 0.3295, 0.1237], ["W", 0.2963, 0.9954, 0.0599], ["Se", 0.9623, 0.6618, 0.9969], ["Se", 0.9608, 0.6603, 0.1228], ["W", 0.1293, 0.1642, 0.0602], ["Se", 0.7956, 0.8288, 0.9976], ["Se", 0.7957, 0.8286, 0.1233], ["W", 0.296, 0.4958, 0.0601], ["Se", 0.9629, 0.1636, 0.9974], ["Se", 0.9624, 0.163, 0.1239], ["W", 0.4628, 0.8289, 0.0601], ["Se", 0.1289, 0.4953, 0.997], ["Se", 0.1294, 0.4963, 0.1236], ["W", 0.4617, 0.3286, 0.0601], ["Se", 0.1291, 0.9964, 0.997], ["Se", 0.1291, 0.9971, 0.1221], ["W", 0.6285, 0.6617, 0.06], ["Se", 0.2957, 0.3294, 0.9967], ["Se", 0.296, 0.3297, 0.1236], ["W", 0.7959, 0.9966, 0.0604], ["Se", 0.4624, 0.6623, 0.9966], ["Se", 0.4626, 0.6622, 0.1234], ["W", 0.6288, 0.1625, 0.0606], ["Se", 0.2962, 0.8288, 0.9966], ["Se", 0.2972, 0.8287, 0.1228], ["W", 0.795, 0.4946, 0.0597], ["Se", 0.4628, 0.1625, 0.9969], ["Se", 0.4616, 0.162, 0.1235], ["W", 0.9622, 0.8282, 0.06], ["Se", 0.6281, 0.4949, 0.9966], ["Se", 0.6291, 0.4954, 0.1231], ["W", 0.9623, 0.3292, 0.0605], ["Se", 0.6283, 0.9962, 0.9977], ["Se", 0.6289, 0.9956, 0.1238], ["O", 0.7845, 0.0226, 0.9063], ["O", 0.5357, 0.7179, 0.3093], ["O", 0.7129, 0.6389, 0.6935], ["Tb", 0.666, 0.9693, 0.6525], ["Ga", 0.0634, 0.4598, 0.711], ["Ga", 0.8913, 0.5638, 0.5612], ["O", 0.5132, 0.056, 0.791], ["O", 0.1679, 0.911, 0.8312], ["O", 0.4937, 0.0974, 0.4145], ["O", 0.9422, 0.6559, 0.3022], ["O", 0.742, 0.3257, 0.4342], ["O", 0.6905, 0.3695, 0.7106], ["Ga", 0.8689, 0.0073, 0.4241], ["Tb", 0.6651, 0.6949, 0.4528], ["Tb", 0.3237, 0.5436, 0.4646], ["O", 0.5403, 0.6257, 0.765], ["O", 0.7295, 0.1582, 0.7098], ["Ga", 0.7467, 0.4886, 0.4048], ["Ga", 0.4568, 0.4361, 0.7967], ["O", 0.6553, 0.5341, 0.2639], ["Tb", 0.0808, 0.8937, 0.487], ["Tb", 0.875, 0.5864, 0.6928], ["Tb", 0.172, 0.2463, 0.351], ["O", 0.0731, 0.2388, 0.5484], ["O", 0.7773, 0.4127, 0.8452], ["Tb", 0.6631, 0.2047, 0.3545], ["Tb", 0.3353, 0.0835, 0.7831], ["Ga", 0.8686, 0.1403, 0.7383], ["O", 0.8775, 0.9093, 0.8216], ["O", 0.693, 0.032, 0.3165], ["O", 0.8793, 0.7065, 0.5327], ["O", 0.3533, 0.7341, 0.808], ["Tb", 0.9664, 0.3835, 0.4312], ["Tb", 0.3189, 0.0096, 0.3563], ["Ga", 0.5191, 0.2753, 0.68], ["Ga", 0.8916, 0.8215, 0.5882], ["O", 0.1747, 0.1011, 0.4617], ["O", 0.3201, 0.4389, 0.3222], ["O", 0.7591, 0.5064, 0.6118], ["O", 0.2557, 0.8677, 0.74], ["O", 0.5315, 0.2473, 0.5208], ["O", 0.5815, 0.1923, 0.6335], ["Tb", 0.4074, 0.5679, 0.6927], ["Tb", 0.9332, 0.8312, 0.3568], ["O", 0.0736, 0.0634, 0.6479], ["O", 0.3269, 0.4003, 0.7486], ["O", 0.9951, 0.9741, 0.5481], ["O", 0.5265, 0.624, 0.6171], ["Ga", 0.0328, 0.922, 0.7991], ["O", 0.1691, 0.8537, 0.4158], ["Tb", 0.5351, 0.5181, 0.3428], ["O", 0.2453, 0.5335, 0.5466], ["O", 0.8234, 0.8734, 0.2905], ["O", 0.4749, 0.398, 0.6531], ["O", 0.8864, 0.2786, 0.3626], ["O", 0.2334, 0.6112, 0.6917], ["O", 0.5905, 0.4618, 0.4373], ["Tb", 0.3644, 0.4272, 0.5728], ["O", 0.9364, 0.426, 0.6581], ["Ga", 0.7812, 0.4891, 0.2861], ["O", 0.0641, 0.6104, 0.5788], ["Ga", 0.3164, 0.8019, 0.6886], ["Ga", 0.8602, 0.0493, 0.3059], ["Ga", 0.6984, 0.2787, 0.5026], ["O", 0.6199, 0.8583, 0.8122], ["Tb", 0.41, 0.0933, 0.5778], ["O", 0.4754, 0.6205, 0.4052], ["O", 0.4834, 0.0938, 0.3008], ["O", 0.3558, 0.7664, 0.481], ["O", 0.6744, 0.8714, 0.5039], ["O", 0.2245, 0.3994, 0.6404], ["O", 0.928, 0.1521, 0.4657], ["Ga", 0.5854, 0.8667, 0.3478], ["O", 0.805, 0.9683, 0.7129], ["Ga", 0.0524, 0.6102, 0.3469], ["Ga", 0.1108, 0.8076, 0.2756], ["Ga", 0.1317, 0.2303, 0.4786], ["Tb", 0.6893, 0.2627, 0.7834], ["O", 0.3363, 0.2134, 0.3712], ["O", 0.9648, 0.7708, 0.6391], ["Ga", 0.5825, 0.7593, 0.5621], ["Ga", 0.6357, 0.5517, 0.6351], ["Tb", 0.4189, 0.251, 0.4518], ["O", 0.1487, 0.3451, 0.4233], ["O", 0.0935, 0.5004, 0.3078], ["Tb", 0.3164, 0.6233, 0.3324], ["O", 0.9612, 0.7779, 0.7499], ["O", 0.9601, 0.0487, 0.3634], ["Tb", 0.8308, 0.0637, 0.542], ["Ga", 0.7627, 0.2706, 0.6537], ["Tb", 0.1296, 0.9247, 0.6843], ["O", 0.0015, 0.5973, 0.8665], ["Tb", 0.143, 0.715, 0.8018], ["O", 0.4464, 0.5217, 0.8546], ["O", 0.8072, 0.3489, 0.2706], ["O", 0.6697, 0.4038, 0.3424], ["O", 0.3505, 0.1447, 0.701], ["O", 0.6774, 0.1108, 0.5117], ["O", 0.8174, 0.1672, 0.612], ["O", 0.3195, 0.3565, 0.4925], ["Ga", 0.1186, 0.1227, 0.5839], ["O", 0.0345, 0.2877, 0.724], ["O", 0.1324, 0.0615, 0.7546], ["O", 0.1804, 0.5891, 0.4056], ["O", 0.7445, 0.6527, 0.3776], ["O", 0.2998, 0.1997, 0.5819], ["O", 0.4991, 0.8489, 0.5915], ["Tb", 0.1975, 0.2385, 0.6983], ["Ga", 0.4952, 0.8941, 0.7777], ["O", 0.0012, 0.5437, 0.7528], ["O", 0.4236, 0.8438, 0.3791], ["Tb", 0.7558, 0.7854, 0.7528], ["O", 0.6855, 0.91, 0.4077], ["Tb", 0.5498, 0.9508, 0.4597], ["Ga", 0.7865, 0.0003, 0.84], ["O", 0.8972, 0.8652, 0.4396], ["O", 0.9961, 0.2069, 0.2801], ["O", 0.8176, 0.1488, 0.8036], ["Ga", 0.2666, 0.7695, 0.4232], ["O", 0.9362, 0.5598, 0.4012], ["O", 0.756, 0.8675, 0.5996], ["O", 0.4977, 0.3001, 0.7974], ["O", 0.1352, 0.8173, 0.2094], ["O", 0.8697, 0.4062, 0.5271], ["Tb", 0.2773, 0.7534, 0.5634], ["O", 0.2645, 0.9248, 0.5299], ["O", 0.5133, 0.6093, 0.5182], ["O", 0.4901, 0.8396, 0.7092], ["Tb", 0.057, 0.4101, 0.5897], ["Ga", 0.4727, 0.672, 0.8233], ["O", 0.2843, 0.8829, 0.6351], ["Ga", 0.9493, 0.3348, 0.2956], ["O", 0.1247, 0.9503, 0.312], ["O", 0.2094, 0.7631, 0.3199], ["H", 0.5086, 0.0694, 0.2696], ["H", 0.6671, 0.5812, 0.2325], ["H", 0.7279, 0.8112, 0.2835], ["H", 0.1438, 0.9015, 0.1979], ["H", 0.7126, 0.4209, 0.866], ["H", 1.0, 0.6281, 0.9002], ["H", 0.9, 0.5119, 0.8582], ["H", 0.7983, 0.9557, 0.9233]]}, "definitions": "The barrier for holes is the channel's valence edge less the insulator's, and that for electrons is the insulator's conduction edge less the channel's. By our own rule, the glass's valence edge passes over one filled level for every 20 anions, which in oxides usually puts it 0.2 to 0.7 eV under the highest, and with nitrogen can put it further. Its conduction edge passes over up to as many empty levels that are spread over fewer than ten atoms.", "run_times": ["r²SCAN and HSE06 on the channel in our DFT code, 2 runs (3 to 12 atoms): 24 to 45 s each on 16 vCPUs (AMD EPYC, Intel Xeon).", "melt, quench and vibrations of the glass with PET-MAD, 6 runs (110 atoms): 2,431 to 2,535 s each on 4 vCPUs (AMD EPYC).", "r²SCAN relaxation of the glass in our DFT code, 6 runs (110 atoms): 120 to 667 s each on 16 vCPUs (AMD EPYC).", "levels of the glass in our DFT code, once with HSE06 and twice with dielectric-dependent PBE0, 6 runs (110 atoms): 600 to 714 s each on 16 vCPUs (AMD EPYC, Intel Xeon).", "melt and quench of the film with PET-MAD, 16 runs (142 atoms): 2,154 to 3,027 s each on 4 vCPUs (AMD EPYC).", "relaxation of the sheet on the film with PET-MAD and D3, 16 runs (178 atoms): 396 to 761 s each on 4 vCPUs (AMD EPYC).", "r²SCAN+rVV10 relaxation of the stack in our DFT code, 15 runs (178 atoms): 100 to 294 s each on 16 vCPUs (AMD EPYC, Intel Xeon).", "r²SCAN+rVV10 relaxation of the stack in our DFT code, with no result as it stopped with an error, 2 runs: 269 to 291 s each on 16 vCPUs (AMD EPYC)."]}